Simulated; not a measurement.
{"formula": "Bi2CoRuO8", "space_group": "Cmmm", "property": "lattice thermal conductivity", "of": {"temperature_K": 300}, "method": {"name": "the phonons' Boltzmann equation with three-phonon, four-phonon and isotope scattering but none by electrons or spins, and wave-like tunnelling between branches, on forces from r²SCAN+U", "program": "The DFT code, phono3py 4.13 and FourPhonon 1.3, with our own scripts for the force constants", "known_error": "In our test of r²SCAN near 300 K on 44 crystals that are bonded in three dimensions, it lay typically 13% above single crystals' measured values and 50% above polycrystals', and one in ten was off by a factor of 2. None of those was a metal or a magnet, or held hydrogen."}, "notes": ["The conductivity is a mean over directions, for the perfect lattice as it is at 0 K, whether or not that survives to this temperature.", "The force constants were fitted to the forces in 58 randomly displaced supercells, without the long-range forces of Born charges, for which the crystal's gap in r²SCAN+U is too narrow.", "The strongest bonds set the cubic forces' share, which says little of a loosely held atom.", "The carriers' medians are weighted by the heat that each mode carries, and that of the free path needn't be the product of the other two. These medians follow whichever modes still carry the heat, so more scattering can raise them.", "Branches are counted from the lowest at each wavevector.", "The phonons' mesh has 686 wavevectors, and a listed mode's share of the heat is that of all its equivalent wavevectors together. The modes nearest Γ also stand for the longer waves that the mesh misses, so their shares, and those of the lowest frequencies, depend on the mesh.", "Tunnelling between branches is in the conductivity, and is left out of the shares of the heat and of the medians.", "The crystal is taken as perfectly ordered, and any mixing of its elements on one kind of site, as in a solid solution, would usually lower the conductivity, and greatly if their masses differ widely.", "As calculated, the crystal has no gap, or one of under 0.1 eV. Heat that electrons carry, which is most of a good metal's, is left out, and so is their scattering of phonons.", "The heat capacity and the diffusivity too are the vibrations' alone.", "Wavevectors q are in the reciprocal axes of the conventional cell.", "The vibrations are calculated without spin–orbit coupling, which can shift them with such heavy atoms.", "The remaining notes are on the crystal's structure and ground state.", "The magnetic orders were compared without spin–orbit coupling, which is strong on Ru, and can change which is lowest.", "r²SCAN+U can choose the wrong magnetic order, or give one to a crystal that really has none."], "caution": "The crystal's structure or ground state is in some doubt; see the notes after the results.", "values": {"conductivity_W_per_m_K": 12, "conductivity_by_axis_W_per_m_K": {"a": 13, "b": 11, "c": 13}, "isotopically_pure_conductivity_W_per_m_K": 12, "conductivity_in_100_nm_grains_W_per_m_K": 7.6, "conductivity_by_axis_within_one_100_nm_grain_W_per_m_K": {"a": 7.7, "b": 7.1, "c": 8.0}, "frequency_below_which_heat_is_carried_in_100_nm_grains_cm-1": {"50%": 89, "90%": 194}, "percent_of_heat_by_the_lowest_three_branches_in_100_nm_grains": 56, "lattice_thermal_diffusivity_mm2_per_s": 4.5, "isochoric_heat_capacity_MJ_per_m3_K": 2.69, "heat_carriers": {"median_free_path_nm": 45, "median_speed_km_per_s": 2.9, "median_lifetime_ps": 14, "percent_of_heat_capacity_that_carries_half_the_heat": 1.5}, "frequency_below_which_heat_is_carried_cm-1": {"50%": 68, "90%": 166}, "percent_of_heat_by_frequency_cm-1": {"0 to 25": 13, "25 to 50": 20, "50 to 75": 21, "75 to 100": 20, "100 to 125": 9, "125 to 150": 4, "150 to 175": 4, "175 to 200": 3, "200 to 225": 2, "over 225": 4}, "percent_of_heat_by_branch": {"1": 26, "2": 24, "3": 19, "4": 10, "5": 7, "6": 2, "7 to 36": 13}, "modes_that_carry_the_most_heat": [{"branch": 2, "at": "q = (1/7, 0, 0)", "equivalent_wavevectors": 2, "frequency_cm-1": 24, "speed_km_per_s": 3.2, "lifetime_ps": 230, "percent_of_heat": 3.0}, {"branch": 2, "at": "q = (0, 0, 1/7)", "equivalent_wavevectors": 2, "frequency_cm-1": 23, "speed_km_per_s": 3.2, "lifetime_ps": 180, "percent_of_heat": 2.3}, {"branch": 1, "at": "q = (0, 1/7, 1/7)", "equivalent_wavevectors": 4, "frequency_cm-1": 27, "speed_km_per_s": 2.9, "lifetime_ps": 120, "percent_of_heat": 2.0}, {"branch": 3, "at": "q = (0, 0, 1/7)", "equivalent_wavevectors": 2, "frequency_cm-1": 46, "speed_km_per_s": 6.3, "lifetime_ps": 41, "percent_of_heat": 2.0}, {"branch": 1, "at": "q = (1/7, 0, 0)", "equivalent_wavevectors": 2, "frequency_cm-1": 15, "speed_km_per_s": 2.1, "lifetime_ps": 370, "percent_of_heat": 2.0}, {"branch": 1, "at": "q = (0, 1/7, 0)", "equivalent_wavevectors": 2, "frequency_cm-1": 14, "speed_km_per_s": 2.0, "lifetime_ps": 390, "percent_of_heat": 1.9}, {"branch": 1, "at": "q = (1/7, 1/7, 1/7)", "equivalent_wavevectors": 8, "frequency_cm-1": 35, "speed_km_per_s": 2.8, "lifetime_ps": 60, "percent_of_heat": 1.8}, {"branch": 3, "at": "q = (1/7, 0, 1/7)", "equivalent_wavevectors": 4, "frequency_cm-1": 63, "speed_km_per_s": 5.8, "lifetime_ps": 21, "percent_of_heat": 1.5}], "heat_capacity_weighted_anharmonic_linewidth_percent_of_frequency": 1.7, "cubic_forces_at_classical_thermal_displacements_percent_of_harmonic": 15, "four_phonon_percent_of_heat_carrying_phonons_scattering": 6, "tunnelling_percent_of_conductivity": 2}, "structure": {"cell": {"a": 6.673, "b": 6.637, "c": 6.667}, "sites": [["Bi", "4k", 0, 0, 0.247], ["Co", "2b", 0.5, 0, 0], ["Ru", "2c", 0.5, 0, 0.5], ["O", "4g", 0.2044, 0, 0], ["O", "4h", 0.2072, 0, 0.5], ["O", "8n", 0, 0.3181, 0.2653]], "relaxed_in": "r²SCAN+U (U = 2.3 eV on Co)", "starting_structure": "a calculated one from the Alexandria database"}, "ground_state": {"method": "r²SCAN+U", "program": "dft", "energy_above_hull_meV_per_atom": 76, "magnetic_order": "antiferromagnetic"}, "notes_on_the_results": {"notes": ["The forces are those of the antiferromagnetic state that was calculated, at 0 K. Its spins or orbitals then have less symmetry than the crystal, so the fit averages the force constants over their domains, and misses the harmonic forces by 2.2%. Heat that the spins carry is left out, and so is their scattering of phonons. That scattering would lower the lattice's part, above all where the spins are disordered. In our test at 300 K, MnF₂, MnO and MnTe, and NiO and Fe₂O₃ with a U, came out at 0.7 to 1.4 times their measured conductivities, but Cr₂O₃ at 3.4 times.", "The conductivity would be 7% higher without four-phonon scattering, and unchanged in the relaxation-time approximation.", "Our own correction for the longest sound waves, which phono3py's mesh samples poorly, gives 12% of the conductivity.", "The grains' walls are taken to scatter every phonon. The conductivity in grains includes 0.31 W/(m K) of tunnelling, which was calculated again with the walls' scattering added to the modes' widths. The values by axis within one grain include tunnelling.", "By the fitted force constants, the lowest optical mode at Γ is 63 cm⁻¹, moving the atoms mostly along a, with 93% of its kinetic energy on Bi; and the lowest mode of the waves that double the cell, at the zone-boundary point q = (1, 0, 0), is 44 cm⁻¹, moving the atoms mostly along a, with 85% of its kinetic energy on Bi and 15% on O. A mode can be low because its atoms are heavy, so these shares needn't show which atom is held most loosely.", "A separate calculation of its harmonic spectrum, by frozen waves, found no imaginary mode at its own wavevectors.", "The remaining notes are on the crystal's structure and ground state.", "In its magnetic order, a distortion shifts atoms by up to 0.03 Å, which is averaged out in the structure that is given.", "The crystal has moments on Ru, which has no U, and in our tests on such compounds so narrow a gap in r²SCAN+U was typically a seventh of HSE06's."]}, "run_times": {"this_property": ["Drawing of randomly displaced supercells: 2 s on 4 vCPUs (Intel Xeon).", "r²SCAN+U single point, 62 runs (spin-polarised): from 72 s (72 atoms, 3×3×3 k-mesh) to 20 min (120 atoms, 48 k-points) on 16 vCPUs, summing to 4.6 h.", "phono3py and FourPhonon, phonon Boltzmann transport with three-phonon scattering and randomly sampled four-phonon processes, after a fit of force constants to given forces (12 atoms, 686 three-phonon q-points): 3.5 min on 16 vCPUs (Intel Xeon).", "Together these used 75 vCPU-hours."]}}